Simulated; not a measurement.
{"formula": "Ca6Rh2Sn", "space_group": "Immm", "property": "orbital make-up of the electronic states", "method": {"name": "r²SCAN, with Löwdin's projections of the states", "program": "our DFT code", "known_error": "In our tests on 61 crystals, our DFT code and VASP agreed within 0.05 eV on a centre and 1 point on a share nine times in ten, but another choice of orbitals often changes a share by 10 to 60% of itself, and typically moves a centre by 0.1 eV, or by 0.3 for an early metal's d and 0.7 for a metal's p."}, "notes": ["Our DFT code projects the states on free atoms' orbitals, made orthogonal by Löwdin's method, and our own script averages over energy, so counts and shares are approximate.", "A shell's centre is the mean energy of the middle 80% of its filled states, over all its element's atoms, and its marks are the means around their 10% and 90% points. Its count includes its share of the bonds, so a formally empty shell has one too.", "Energies are from the Fermi level, and states are counted down to −12 eV, or −17 for Sn 5s and Sn 5p. A shell may have gaps between its marks, so its centre is a mean and needn't be a level. Weight in a distant band can pull a mark far out, and the centre too.", "Densities of states are of both spins, and are converged to about 5%, except beside narrow peaks and in dips. Those at the Fermi level are averaged over about 0.1 eV, so beside a steep edge they take in its tail.", "The rest of the states lies in shells that aren't named, such as most elements' outer s, or in no orbital, as between the atoms. Most metals' empty p shells aren't projected on, so their neighbours' counts and shares take in part of that weight.", "The empty d shell of Ca is projected on for the shares, and not for the counts.", "The d shell of Ca is wide enough to take in part of the neighbours' states, so its weight at the Fermi level can be too high.", "These states are calculated without spin–orbit coupling, which would split Sn 5p.", "The remaining notes are on the crystal's structure and ground state.", "r²SCAN can give a metal moments that are too large, or that the real one lacks, and can choose the wrong order."], "structure": {"cell": {"a": 9.616, "b": 9.734, "c": 10.724}, "sites": [["Ca", "8l", 0, 0.1866, 0.1694], ["Ca", "8m", 0.2959, 0, 0.2397], ["Ca", "8n", 0.3183, 0.2885, 0], ["Rh", "4e", 0.1479, 0, 0], ["Rh", "4i", 0, 0, 0.3797], ["Sn", "2b", 0, 0.5, 0.5], ["Sn", "2d", 0.5, 0, 0.5]], "relaxed_in": "r²SCAN", "starting_structure": "a calculated one from the Alexandria database"}, "values": {"filled_shells": {"Rh 4d": {"electrons_per_atom": 9.0, "centre_eV": -1.95, "lower_mark_eV": -2.8, "upper_mark_eV": -1.1}, "Sn 5s": {"electrons_per_atom": 1.7, "centre_eV": -7.17, "lower_mark_eV": -7.4, "upper_mark_eV": -4.4}, "Sn 5p": {"electrons_per_atom": 4.3, "centre_eV": -1.72, "lower_mark_eV": -3.0, "upper_mark_eV": -0.7}}, "states_at_the_fermi_level_per_eV_per_atom": 0.41, "mean_states_per_eV_per_atom_in_ranges_from_the_fermi_level": {"−1.5 to 0 eV": 0.75, "−0.3 to 0 eV": 0.28, "0 to 0.3 eV": 0.56, "0 to 1.5 eV": 0.65}, "shares_at_the_fermi_level_percent": {"Ca 3d": 42, "Rh 4d": 20, "Sn 5p": 8, "Sn 5s": 1, "the rest": 29}, "states_at_the_fermi_level_per_eV_per_atom_of_its_element": {"Ca 3d": 0.25, "Rh 4d": 0.36, "Sn 5s": 0.032, "Sn 5p": 0.3}}, "ground_state": {"method": "r²SCAN", "program": "our DFT code", "energy_above_hull_meV_per_atom": 31, "magnetic_order": "ferromagnetic"}, "notes_on_the_results": {"notes": ["Within 1.5 eV of the Fermi level the density of states, per eV and atom and averaged over about 0.1 eV, is highest (1.40) at −1.25 eV. Within 1.5 eV of the Fermi level it is lowest (0.25) at −0.15 eV."]}, "run_times": {"this_property": ["Our DFT code, r²SCAN single point with density of states, 4 runs (18 atoms, 10×10×10 k-mesh for the density of states, spin-polarised): from 4.7 min (5×5×5 k-mesh) to 11 min (8×8×8 k-mesh) on 16 vCPUs (Intel Xeon), summing to 32 min.", "Of these, the runs added for the analysis of the shells (methods run: r²SCAN) used 4.2 vCPU-hours.", "Of these, the runs added for the analysis of the Fermi level (methods run: r²SCAN) used 4.2 vCPU-hours.", "A calculation may also rest on runs that weren't added for it."]}}